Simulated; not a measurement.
{"formula": "Ca2V3O8", "space_group": "C2/m", "property": "relaxed structure and formation energy", "method": {"name": "r²SCAN+U (U = 1 eV on V)", "program": "dft", "known_error": "On oxides and halides with a U in our tests, it missed measured formation enthalpies by 0.03 eV per atom and volumes by 1% on average. Its competing phases and elements may have used one too. Put on one zero, their energies agreed within 0.13 meV per atom in nine of ten, but about one magnetic run in fifty ended in another state."}, "notes": ["A learned potential took the relaxation's first steps, and DFT finished it. No distortion of lower symmetry was looked for, except any that an order of spins or orbitals brings, so the crystal may be unstable against one.", "The hull is built from a list of measured and predicted phases of these elements, in the same method. Most of those were relaxed by a learned potential and then loosely by DFT, which in a few left the potential's cell as it was.", "The energies of the metals with a U, and of O₂, F₂ and Cl₂, each have a shift that is fitted to measured formation enthalpies.", "A label such as V1 counts that element's sites, in the structure's order.", "The formation energy is relative to fcc Ca, V's fitted energy and O₂'s fitted energy.", "The relaxed crystal is itself among the listed phases, one from the Materials Project.", "In our tests on six oxides and oxyhalides of Ti or V with one d electron, the gap in r²SCAN with a U was 0.1 to 0.7 eV too narrow in three, but about 0.8 too wide in the three whose measured gaps are only 0.1 to 0.2 eV.", "r²SCAN+U can choose the wrong magnetic order, or give one to a crystal that really has none.", "A U can give moments to a compound with one d electron that really has none, as it does the metal SrVO₃, and VO₂, whose ions really pair."], "caution": "Some of these results are doubtful; see the notes after them.", "values": {"formation_energy_eV_per_atom": -2.842, "energy_above_hull_meV_per_atom": 23, "band_gap_eV": 0.96, "gap_is_direct": false, "least_direct_gap_eV": 1.19, "density_g_per_cm3": 3.83, "volume_Å3_per_atom": 12.04, "magnetic_order": "ferromagnetic", "kind_of_order_is_decided_in_this_method": false, "net_moment_μB_per_formula_unit": 3.0, "dimensions_of_bonding": 3, "is_polar": false, "nearest_neighbours_Å": {"V–O": 1.83, "Ca–O": 2.3}, "neighbours": {"Ca": "6 O (3 at 2.30, 1 at 2.34 and 2 at 2.42 Å) [CaO₆ trigonal prism; 1 more O at 3.20 Å]", "V1": "6 O (2 at 1.83 and 4 at 1.98 Å) [VO₆ octahedron, angles 84 to 96°]", "V2": "6 O (2 at 1.85, 2 at 1.88 and 2 at 2.17 Å) [VO₆ octahedron, uneven bonds, angles 79 to 101°]", "O1": "3 V (1 at 1.83 and 2 at 2.17 Å) and 1 Ca at 2.34 Å", "O2": "2 V at 1.88 Å (98° apart) and 1 Ca at 2.30 Å", "O3": "2 V at 1.85 and 1.98 Å (101° apart) and 2 Ca at 2.30 and 2.42 Å"}, "shortest_distances_of_other_pairs_Å": {"V–V": 2.84, "Ca–V": 3.36, "Ca–Ca": 3.6}, "lowest_mixture_of_other_formulas": [{"formula": "CaV2O5", "space_group": "Pmmn", "share_of_atoms": 0.615, "formation_energy_eV_per_atom": -2.814, "structure_is_from": "the Materials Project"}, {"formula": "CaVO3", "space_group": "P2_1/c", "share_of_atoms": 0.385, "formation_energy_eV_per_atom": -2.946, "structure_is_from": "the Materials Project"}], "energy_above_that_mixture_meV_per_atom": 23}, "structure": {"cell": {"a": 11.136, "b": 6.189, "c": 4.872, "beta": 111.26}, "sites": [["Ca", "4i", 0.2758, 0, 0.8403], ["V", "2a", 0, 0, 0], ["V", "4h", 0, 0.2707, 0.5], ["O", "4i", 0.0996, 0, 0.3934], ["O", "4i", 0.3975, 0, 0.5455], ["O", "8j", 0.1039, 0.2183, 0.8866]], "relaxed_in": "r²SCAN+U (U = 1 eV on V)", "before_relaxation": {"source": "a calculated one from the Materials Project", "space_group": "C2/m", "cell": {"a": 11.157, "b": 6.169, "c": 4.885, "beta": 111.1}, "sites": [["Ca", "4i", 0.2751, 0, 0.8395], ["V", "2a", 0, 0, 0], ["V", "4h", 0, 0.2707, 0.5], ["O", "4i", 0.0986, 0, 0.395], ["O", "4i", 0.3955, 0, 0.5401], ["O", "8j", 0.1036, 0.2193, 0.888]]}}, "notes_on_the_results": {"notes": ["Through its 6 O, Ca shares edges with 2 Ca and 3 V, and corners with 7 V. Through its 6 O, V1 shares edges with 2 Ca and 4 V, and corners with 6 Ca. Through its 6 O, V2 shares edges with 2 Ca and 4 V, and corners with 4 Ca.", "Learned potentials relaxed some other structures of this formula and put them higher, and DFT didn't calculate them. The nearest are in space groups P6_3 and P6_3mc, and are estimated to lie about 110 and 125 meV per atom higher.", "The magnetic order is undecided, since the lowest states are too close to rank with confidence.", "The gap depends on the order: in r²SCAN+U and on the same k-points, another state, with opposed spins and no net moment, has a gap that is 0.08 eV wider.", "Occupations of the d shells' natural orbitals, out of 1 for each spin, with U = 1 eV on V: V1, majority 0.97, 0.37, 0.29, 0.25, 0.21 and minority 0.33, 0.28, 0.18, 0.17, 0.11; V2, majority 0.98, 0.38, 0.29, 0.25, 0.23 and minority 0.31, 0.28, 0.20, 0.18, 0.10.", "The electrons with a U may settle in several states, and this is the lowest that a search found in this cell.", "The band gap is indirect, from a point near k = (0, 0.51, 0.5) to the zone-boundary point k = (0, 0, 0.5). Both edges of the gap belong to the majority spin. The least direct gap within one spin lies at the zone-boundary point k = (0, 0, 0.5). Here k is in the reciprocal axes of the conventional cell."]}, "run_times": {"relaxation_and_ground_state": ["r²SCAN+U single point, 17 runs: from 7 s (13 atoms, 32 k-points, spin-polarised, light settings) to 53 s (13 atoms, 60 k-points, spin-polarised) on 4 vCPUs, summing to 5.6 min.", "r²SCAN+U single point, 8 runs (26 atoms, spin-polarised): from 6 s (30 k-points, light settings) to 23 s (128 k-points) on 16 vCPUs (AMD EPYC), summing to 81 s.", "r²SCAN+U search for the lowest filling of the orbitals, 2 runs (13 atoms, 24 k-points, spin-polarised, light settings): 9 to 50 s each on 4 vCPUs (Intel Xeon 6975P-C).", "r²SCAN+U relaxation (13 atoms, 135 k-points, spin-polarised, 7 steps): 12 s on 16 vCPUs (AMD EPYC).", "r²SCAN+U relaxation (26 atoms, 30 k-points, spin-polarised, 6 steps): 4 s on one H100 GPU.", "r²SCAN+U single point with band energies, 2 runs (13 atoms, 256 k-points, spin-polarised): 87 s (bands at 20 k-points) and 1.9 min (bands at 262 k-points) on 4 vCPUs.", "r²SCAN+U single point with band energies (13 atoms, 256 k-points, bands at 59 k-points, spin-polarised): 18 s on 16 vCPUs (AMD EPYC).", "Together these used 69 vCPU-minutes and 4 s of an H100."]}}